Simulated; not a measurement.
{"formula": "Rb3K3CrCl8", "space_group": "C2/m", "property": "relaxed structure and formation energy", "method": {"name": "r²SCAN+U+rVV10 (U = 1 eV on Cr)", "program": "dft", "known_error": "On oxides and halides with a U in our tests, it missed measured formation enthalpies by 0.03 eV per atom and volumes by 2% on average. Its competing phases and elements may have used any of our builds. Put on one zero, their energies agreed within 0.13 meV per atom in nine of ten, but about one magnetic run in fifty ended in another state."}, "notes": ["A learned potential took the relaxation's first steps, and DFT finished it. No distortion of lower symmetry was looked for, except any that an order of spins or orbitals brings, so the crystal may be unstable against one.", "The hull is built from a list of measured and predicted phases of these elements, in the same method. Most of those were relaxed by a learned potential and then loosely by DFT, which in a few left the potential's cell as it was.", "The energies of the metals with a U, and of O₂, F₂ and Cl₂, each have a shift that is fitted to measured formation enthalpies.", "A label such as Rb1 counts that element's sites, in the structure's order.", "The formation energy is relative to bcc Rb, bcc K, Cr's fitted energy and Cl₂'s fitted energy.", "Our list of phases has no other structure of this formula, so none was compared.", "In our tests on five chlorides and bromides, the gap in r²SCAN with a U was up to 1.5 eV too narrow.", "r²SCAN+U+rVV10 can choose the wrong magnetic order, or give one to a crystal that really has none.", "With a U, an order of the d orbitals can distort a crystal far more than it really does."], "caution": "Some of these results are doubtful; see the notes after them.", "structure": {"cell": {"a": 15.252, "b": 8.757, "c": 8.994, "beta": 124.4}, "sites": [["Rb", "2a", 0, 0, 0], ["Rb", "4e", 0.25, 0.25, 0], ["K", "2d", 0, 0.5, 0.5], ["K", "4f", 0.25, 0.25, 0.5], ["Cr", "2c", 0, 0, 0.5], ["Cl", "4i", 0.2318, 0, 0.7227], ["Cl", "4i", 0.2553, 0, 0.2649], ["Cl", "8j", 0.0034, 0.1984, 0.3117]], "relaxed_in": "r²SCAN+U+rVV10 (U = 1 eV on Cr)", "before_relaxation": {"source": "a calculated one from the Alexandria database", "space_group": "R-3m", "cell": {"a": 8.969, "c": 22.569}, "sites": [["Rb", "9d", 0.5, 0, 0.5], ["K", "9e", 0.5, 0, 0], ["Cr", "3a", 0, 0, 0], ["Cl", "6c", 0, 0, 0.2546], ["Cl", "18h", 0.1366, 0.8634, 0.0652]]}}, "values": {"formation_energy_eV_per_atom": -2.035, "energy_above_hull_meV_per_atom": 45, "band_gap_eV": 1.72, "gap_is_direct": false, "least_direct_gap_eV": 1.74, "density_g_per_cm3": 2.38, "volume_Å3_per_atom": 33.04, "magnetic_order": "ferromagnetic", "kind_of_order_is_decided_in_this_method": false, "net_moment_μB_per_formula_unit": 4.0, "dimensions_of_bonding": 3, "is_polar": false, "nearest_neighbours_Å": {"Cr–Cl": 2.45, "K–Cl": 3.08, "Rb–Cl": 3.2}, "neighbours": {"Rb1 and Rb2": "6 Cl at 3.20 to 3.28 Å", "K1 and K2": "6 Cl at 3.08 to 3.17 Å [KCl₆ octahedron, angles 66 to 114°]", "Cr": "6 Cl (4 at 2.45 and 2 at 2.92 Å) [CrCl₆ octahedron, uneven bonds]", "Cl1": "1 Cr at 2.92 Å, 2 K at 3.08 Å and 2 Rb at 3.21 Å", "Cl2": "3 K at 3.08 Å and 3 Rb (2 at 3.20 and 1 at 3.22 Å)", "Cl3": "1 Cr at 2.45 Å, 2 K at 3.15 and 3.17 Å and 2 Rb at 3.27 and 3.28 Å"}, "lowest_mixture_of_other_formulas": [{"formula": "Rb2CrCl4", "space_group": "Cmce", "share_of_atoms": 0.467, "formation_energy_eV_per_atom": -1.907, "structure_is_from": "the Materials Project"}, {"formula": "KCl", "space_group": "Fm-3m", "share_of_atoms": 0.4, "formation_energy_eV_per_atom": -2.232, "structure_is_from": "the Materials Project"}, {"formula": "RbCl", "space_group": "Pm-3m", "share_of_atoms": 0.133, "formation_energy_eV_per_atom": -2.226, "structure_is_from": "the Materials Project"}], "energy_above_that_mixture_meV_per_atom": 45}, "notes_on_the_results": {"notes": ["The crystal's relaxation began in space group R-3m with 15 atoms in the primitive cell, and didn't keep that symmetry.", "The RbCl in the mixture lies 5 meV per atom below its usual form, which is in space group Fm-3m (COD 9009736).", "The magnetic order is undecided, since the lowest states are too close to rank with confidence. The spins lie 8.8 Å or more apart and hardly couple, so they would be paramagnetic at all but the lowest temperatures.", "Occupations of the d shells' natural orbitals, out of 1 for each spin, with U = 1 eV on Cr: Cr, majority 0.99 × 3, 0.98, 0.26 and minority 0.16, 0.07, 0.05, 0.03 × 2.", "The electrons with a U may settle in several states, and this is the lowest that a search found in this cell. The orbitals with a U have less symmetry than the starting structure, and the atoms were free to follow.", "The band gap is indirect, from Γ to the zone-boundary point k = (0.5, 0.5, −0.5). Both edges of the gap belong to the majority spin. The least direct gap within one spin lies at a point near k = (0.01, 0.48, −0.49). Here k is in the reciprocal axes of the conventional cell."]}, "run_times": {"relaxation_and_ground_state": ["The learned potential PET-OMat, first guess at the structure, which DFT may not use (15 atoms): 9 s on 4 vCPUs (AMD EPYC).", "r²SCAN+U+rVV10 single point (15 atoms, 25 k-points, spin-polarised): 1.9 min on 4 vCPUs (Intel Xeon).", "r²SCAN+U+rVV10 search for the lowest filling of the orbitals, 3 runs (15 atoms, spin-polarised, light settings): from 42 s to 6.1 min (both of those: 9 k-points) on 4 vCPUs (Intel Xeon), summing to 8.4 min.", "r²SCAN+U+rVV10 single point, 9 runs (15 atoms, spin-polarised): from 22 s to 37 s (both of those: 25 k-points) on 4 vCPUs (Intel Xeon), summing to 4.0 min.", "r²SCAN+U+rVV10 single point, 9 runs (spin-polarised): from 7 s (15 atoms, 3×3×3 k-mesh) to 62 s (30 atoms, 50 k-points) on 16 vCPUs (Intel Xeon), summing to 3.2 min.", "r²SCAN+U+rVV10 relaxation, 3 runs (15 atoms, spin-polarised): from 28 s (3×3×3 k-mesh, 7 steps) to 62 s (50 k-points, 5 steps) on 16 vCPUs (Intel Xeon), summing to 2.0 min.", "r²SCAN+U+rVV10 single point with band energies, 3 runs (15 atoms, 100 k-points, spin-polarised): from 25 s (bands at 29 k-points) to 54 s (bands at 67 k-points) on 16 vCPUs (Intel Xeon), summing to 1.9 min.", "Together these used 2.9 vCPU-hours."]}}